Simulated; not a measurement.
{"formula": "NbMnRuIr", "space_group": "F-43m", "property": "Mössbauer parameters", "of": {"nucleus": "193Ir"}, "method": {"name": "r²SCAN", "program": "dft", "known_error": "In our tests its isomer shifts missed 7 measured ones by 0.12 mm/s on average, of a range of 2.5, but none was in an alloy."}, "notes": ["The parameters are for atoms at rest. They are calculated with harder PAW data than usual. Velocities are for the γ ray of 73 keV.", "The hyperfine field rests on the calculated magnetic order, leaves out its orbital and dipolar parts, which can be as large, and isn't given as a value. It has hardly been tested at this nucleus, and may be several times off.", "The isomer shift is against Ir metal, from the density at the nucleus by a straight line that is fitted to the measured shifts of 7 sites. So few sites make the known error itself unsure, and five of them are complex ions, which we calculated in salts of our own choice.", "The values leave out spin–orbit coupling.", "The remaining notes are on the crystal's structure and ground state.", "r²SCAN can give a metal moments that are too large, or that the real one lacks, and can choose the wrong order."], "values": {"sites": {"Ir": {"isomer_shift_mm_per_s": 0.88, "quadrupole_splitting_mm_per_s": 0, "contact_hyperfine_field_T": null}}}, "structure": {"cell": {"a": 6.221}, "sites": [["Nb", "4a", 0, 0, 0], ["Mn", "4b", 0.5, 0.5, 0.5], ["Ru", "4c", 0.25, 0.25, 0.25], ["Ir", "4d", 0.75, 0.75, 0.75]], "relaxed_in": "r²SCAN", "starting_structure": "a calculated one from the Alexandria database"}, "ground_state": {"method": "r²SCAN", "program": "dft", "energy_above_hull_meV_per_atom": 0, "magnetic_order": "ferromagnetic"}, "notes_on_the_results": {"notes": ["At Ir the calculation gives a contact hyperfine field of −91.6 T, counted as positive along the crystal's net spin moment.", "By Löwdin's projections, Ir's d orbitals hold 7.99 electrons. These counts move charge from anions to cations, so they compare only between sites with like neighbours, and to about 0.03 electron."]}, "run_times": {"this_property": ["r²SCAN single point with electric field gradients (4 atoms, 26×26×26 k-mesh, spin-polarised, 800 eV cutoff): 2.0 min on 16 vCPUs (AMD EPYC).", "r²SCAN single point with electric field gradients (4 atoms, 19×19×19 k-mesh, spin-polarised, 800 eV cutoff): 2.8 min on 4 vCPUs (AMD EPYC).", "r²SCAN single point (4 atoms, 15×15×15 k-mesh, spin-polarised): 57 s on 4 vCPUs (AMD EPYC).", "Together these used 47 vCPU-minutes."]}}